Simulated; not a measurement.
{"formula": "BaNiO3", "space_group": "P6_3/mmc", "property": "surface energy and band edges", "of": {"face": "(2 0 -2 1)", "terminations": ["Ba, with O at 0.17 Å beneath it as cut", "2 O, with Ni at 0.10 Å beneath it as cut"]}, "method": {"name": "r²SCAN+U (U = 2.4 eV on Ni) on a slab", "program": "dft"}, "notes": ["The cut breaks 29.7 Ba–O (2.83 to 3.01 Å) and 4.9 Ni–O (1.87 Å) bonds per nm², for the two new faces together.", "The slab's two sides differ, so its energy and stress are their means, and any pair of numbers is in the order of the terminations.", "With a U, the d or f electrons at a face may have several states, and no other was sought.", "The slab is bare and stoichiometric. A learned potential (PET-OMat) chose its cut.", "The remaining notes are on the crystal's structure and ground state.", "In a compound of low-spin Fe, Co or Ni without moments, the gap in r²SCAN+U can be too wide as well as too narrow."], "caution": "Some of these results are doubtful; see the notes after them.", "values": {"mean_surface_energy_J_per_m2": null, "ionisation_energy_eV": null, "electron_affinity_eV": null}, "structure": {"cell": {"a": 5.65, "c": 4.779}, "sites": [["Ba", "2c", "1/3", "2/3", 0.25], ["Ni", "2a", 0, 0, 0], ["O", "6h", 0.8531, 0.7062, 0.25]], "relaxed_in": "r²SCAN+U (U = 2.4 eV on Ni)", "starting_structure": "a calculated one from the Materials Project", "slab": {"atoms": 80, "thickness_A": 17.4, "surface_cell": {"a": 5.65, "b": 11.1, "gamma": 75.3}}}, "ground_state": {"method": "r²SCAN+U", "program": "dft", "energy_above_hull_meV_per_atom": 0, "magnetic_order": "none"}, "notes_on_the_results": {"notes": ["As cut, the slab has an electric field inside, from a polar cut or from charge that passes between its sides, and it wasn't relaxed. Another termination of this face needn't have one. Such a field tilts a slab's levels, and makes its energy depend on its thickness. So its figures are unreliable, and none is given as a value.", "The remaining notes are on the crystal's structure and ground state.", "The crystal's relaxation began in space group P6_3mc with 10 atoms in the primitive cell, and ended within 0.03 Å of the higher symmetry of space group P6_3/mmc."], "on_the_method": {"known_error": "None applies, since it gives no value."}}, "run_times": {"this_property": ["The learned potential PET-OMat, first guess at the structure, which DFT may not use (10 atoms): 10 s on 4 vCPUs (Intel Xeon).", "The learned potential PET-OMat, screening and relaxations of candidate slabs, 3 runs (at most 128 atoms): from 71 s (1 face) to 4.3 min (12 faces) on 16 vCPUs (Intel Xeon), summing to 7.3 min.", "r²SCAN+U relaxation in a fixed cell, 4 runs (cell with vacuum): from 1.8 min (30 atoms, 12 k-points, 5 steps) to 5.5 min (60 atoms, 8 k-points, 5 steps) on 16 vCPUs (AMD EPYC), summing to 13 min.", "r²SCAN+U relaxation in a fixed cell, 2 runs (100 atoms, cell with vacuum): 64 min (16 k-points, 5 steps) and 2.4 h (4 k-points, 10 steps) on 32 vCPUs (AMD EPYC).", "r²SCAN+U single point, 6 runs: from 8 s (10 atoms, 135 k-points) to 88 s (40 atoms, 6 k-points, cell with vacuum) on 4 vCPUs (AMD EPYC), summing to 4.0 min.", "r²SCAN+U single point, 6 runs: from 58 s (50 atoms, 20 k-points, cell with vacuum) to 5.7 min (80 atoms, 8 k-points, cell with vacuum) on 16 vCPUs, summing to 15 min.", "r²SCAN+U single point, 2 runs (cell with vacuum): 29 min (100 atoms, 25 k-points) and 37 min (80 atoms, 50 k-points) on 32 vCPUs (Intel Xeon).", "r²SCAN+U single point with band energies, 2 runs (cell with vacuum): 2.4 min (50 atoms, 20 k-points, bands at 28 k-points) and 3.1 min (60 atoms, 15 k-points, bands at 18 k-points) on 16 vCPUs (AMD EPYC).", "r²SCAN+U single point with band energies (10 atoms, 80 k-points, bands at 1 k-point): 4 s on 4 vCPUs (AMD EPYC).", "HSE06 single point with band energies (10 atoms, 80 k-points, bands at 2 k-points): 39 s on 16 vCPUs (AMD EPYC).", "HSE06 single point, 2 runs (cell with vacuum): 1.9 min (30 atoms, 9 k-points) and 21 min (40 atoms, 6 k-points) on 16 vCPUs (AMD EPYC).", "r²SCAN+U relaxation in a fixed cell, with its SCF unconverged (100 atoms, 4 k-points, cell with vacuum): 13 min on 16 vCPUs (AMD EPYC).", "r²SCAN+U relaxation in a fixed cell, unfinished (160 atoms, 16 k-points, cell with vacuum): 45 s on 32 vCPUs (AMD EPYC).", "Together these used 167 vCPU-hours.", "These runs were for 4 cuts of its faces together."]}}